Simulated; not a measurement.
{"formula": "Sr4RuO6", "space_group": "R-3c", "property": "magnetic ground state among collinear orders", "method": {"name": "r²SCAN", "program": "dft", "known_error": "On insulators without a U in our tests, it told rightly whether a magnet has a net moment or is an antiferromagnet in 124 of 135, missed measured ordered moments by 0.4 μB on average, and gave an order to 9 of 22 that really have none."}, "notes": ["The moments are spins alone, and a site's is that within a sphere whose radius is about 0.4 of its atom's shortest bond. That holds only a third to three quarters of a 4d or 5d ion's spin."], "caution": "Some of these results are doubtful; see the notes after them.", "values": {"magnetic_order": "antiferromagnetic", "kind_of_order_is_decided_in_this_method": true, "net_moment_μB_per_formula_unit": 0.0, "site_moments_μB": {"Ru": [1.17, -1.17], "O": [0.06, -0.06]}, "list_of_orders": [{"order": "the ground state's order (spins opposed in all of the Ru–Ru pairs at 5.88 Å, all at 5.98 Å and none at 6.88 Å)", "energy_meV_per_magnetic_atom": -7.1}, {"order": "spins opposed in none of the Ru–Ru pairs at 5.88 Å, 2/3 at 5.98 Å and 2/3 at 6.88 Å", "energy_meV_per_magnetic_atom": -5.4}, {"order": "spins opposed in half of the Ru–Ru pairs at 5.88 Å, half at 5.98 Å and all at 6.88 Å", "energy_meV_per_magnetic_atom": -4.4}, {"order": "spins opposed in half of the Ru–Ru pairs at 5.88 Å, half at 5.98 Å and 1/3 at 6.88 Å", "energy_meV_per_magnetic_atom": -3.9}, {"order": "parallel spins", "energy_meV_per_magnetic_atom": 0}]}, "structure": {"cell": {"a": 9.791, "c": 11.759}, "sites": [["Sr", "6a", 0, 0, 0.25], ["Sr", "18e", 0.3639, 0, 0.25], ["Ru", "6b", 0, 0, 0], ["O", "36f", 0.0275, 0.1842, 0.4018]], "relaxed_in": "r²SCAN", "starting_structure": "a calculated one from the Alexandria database"}, "ground_state": {"method": "r²SCAN", "program": "dft", "energy_above_hull_meV_per_atom": 0}, "notes_on_the_results": {"notes": ["By their coarse meshes of k-points, the list's energies can be several meV off.", "Spins are opposed in all of the Ru–Ru pairs at 5.88 Å and in all at 5.98 Å. The spins form alternating (101) layers, 3.4 Å apart.", "This is the lowest state found from seven collinear starts. The list's distances and energies, per Ru, are from rougher runs with fewer k-points, on the structure relaxed from parallel spins. With the full k-points, and relaxed only where that promised a gain, this state lies 7.1 meV per Ru below parallel spins. The list leaves out further states, from −2.9 up.", "Without a U, the gap in r²SCAN of a compound with moments on an open d shell can be several times too narrow.", "The ground state leaves out spin–orbit coupling, which is strong on Ru, and can change or remove the moments, and with them the order and any gap."]}}